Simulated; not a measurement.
{"material": "amorphous SiO₂/largely crystalline HfO₂ with an oxide layer of 50% Ce and 50% Gd, at 10.9×10¹⁴ cations/cm²", "family": "thinner and thicker dipole layers between amorphous silica and largely crystalline hafnia", "design": {"dopant": "Ce", "codopant": "Gd", "share": 50, "cations": 12}, "added_cations_1e14_per_cm2": {"Ce": 5.44, "Gd": 5.44}, "method": "Learned potentials made this structure. NEP89 quenched the two films, and PET-MAD relaxed them, and then, with every mass set to 25 u, melted the middle of the stack at 5000 K, held it at 3200 K for 4.5 ps, cooled it to 1400 K in 9 ps and then to 100 K, and relaxed it. r²SCAN in VASP at 420 eV (PAW, Γ point, dipole correction) then relaxed it for up to 12 steps, towards 0.12 eV/Å. Atoms tagged 0 stayed where the potentials put them, and those tagged 2 moved as one body. A threshold shift is the vacuum step of a blank, which is the same stack with a layer of HfO₂, less this stack's. The learned potential is poor for open 4f shells, so it melted Y in place of Gd, and only the DFT relaxation tells the two apart. There Gd is trivalent, with its 4f electrons held in the core, so their levels are left out of the gap. Our DFT code has no PAW file of Eu, Gd or Yb with 4f in the core, so VASP calculated these cells. The undoped ones are our DFT code's. The blank's layer has as many cations as this one. What HSE06 adds to the blank is taken from a blank with eight. No cell was tested for whether bonds still join the silica to the hafnia.", "check_against_measurements": "At this dose the method failed its check. With La, Al and Y, mean shifts from the blank were 0.37 V off, where predicting no shift gives 0.29, though the three came out in the measured order. From the stack with no layer, which wasn't the check's zero, they were 0.20 V off. The measured values were interpolated or scaled from other doses, and the other elements and quantities are unchecked at this one. No measured shift was compared for Ce. Measured with Gd alone, in other stacks: about −0.35 V from a cap of unknown dose, though +0.11 V without the gate's silicon overlayer (Caraveo-Frescas et al., Applied Physics Letters, 2012).", "limits": "There is no silicon channel, gate metal or fixed charge, and the layer was put at the interface by hand. The potentials have no explicit long-range electrostatics. PET-MAD's energies favour large dipoles more than r²SCAN's do, so it probably exaggerates differences between layers. The slab's free faces can set its gap. The melt's height is fixed by an assumed volume for each oxide, which the added thickness mostly repeats.", "note": "This is one small glass. Its step scatters from glass to glass by 0.6 to 1.2 V, depending on the layer, so only the mean of many is a prediction. A state's shares are of its weight inside VASP's PAW spheres, and another division would give other shares.", "zero_of_the_shifts": "The blank only adds HfO₂ to HfO₂, which should shift nothing, yet its vacuum step lies 0.41 ± 0.05 V from that of the stack with no layer, for an unknown cause. So the zero of these shifts is unsure by about that much, and those from the blank were mostly more negative than the measured ones.", "threshold_shift_of_all_cells_V": {"mean": -0.702, "standard_error": 0.07, "cells": 125, "mean_from_the_stack_with_no_layer": -0.285}, "r2SCAN": {"vacuum_step_hafnia_less_silica_eV": -1.755, "slab_gap_eV": 1.875, "highest_filled_state_shares": {"O": 0.92, "Si": 0.0, "Hf": 0.06, "Gd": 0.01, "Ce": 0.01}, "lowest_empty_state_shares": {"O": 0.02, "Si": 0.0, "Hf": 0.0, "Gd": 0.0, "Ce": 0.98}, "threshold_shift_V": 0.147, "largest_force_left_eV_per_angstrom": 0.216, "dopants": {"Ce": {"effective_coordination_number": 4.99, "oxygen_bond_angstrom": 2.229, "share_of_its_oxygens_on_Si": 0.36, "share_of_its_oxygens_on_Hf": 0.39}, "Gd": {"effective_coordination_number": 5.49, "oxygen_bond_angstrom": 2.303, "share_of_its_oxygens_on_Si": 0.17, "share_of_its_oxygens_on_Hf": 0.58}}, "Si_O_Si_bridges": 42, "oxygens_on_one_Si": 12, "O_O_bonds": 0}, "structure_from_the_learned_potentials": {"cell_angstrom": [10.5, 10.5, 31.0], "elements": "O Si O O O O Si O O O Si O O O Si O O Si O Si O Si O O O Si O Si Si O Si Si O O O O Si O O O O O Si O O O O O Si Si Si Si O O O O O O O O Si O O Si Si Si O O Si O Si O Hf O O O Hf Hf Hf O O O Hf Hf O O O Hf Hf O O Hf O O O O Hf O O Hf Hf Hf O O O O O O Hf O Hf O O O O O Hf O Hf Hf O Hf O Hf O O O O O O Hf O Hf O O O O O Hf Hf O O O O Gd O Gd Gd O O O O O O O O O O O Gd O O Ce O Ce Ce Gd Gd O O Ce Ce O O Ce O O", "tags": "101011110110010110111010100010111101110000100001001010100100000101101100222222211122122112121111122112221122211121212121212121212211221212111211111111111111111111111111111111111", "positions_angstrom": [[3.123, 1.306, 14.943], [9.276, 6.598, 8.788], [1.658, 9.568, 10.649], [2.996, 5.014, 5.072], [8.396, 1.855, 10.981], [7.261, 8.403, 12.716], [9.967, 0.839, 13.723], [9.517, 9.554, 11.207], [1.563, 6.036, 6.802], [8.914, 6.396, 10.343], [0.418, 10.416, 11.208], [9.256, 2.443, 7.356], [2.486, 1.594, 8.796], [6.787, 6.561, 15.977], [8.118, 1.306, 7.245], [7.059, 10.212, 10.913], [8.293, 4.255, 15.58], [5.619, 5.34, 8.342], [3.534, 0.868, 11.199], [3.246, 9.9, 10.495], [9.814, 2.371, 13.216], [3.418, 9.474, 7.326], [2.047, 4.335, 13.284], [8.483, 7.932, 8.27], [4.476, 3.412, 12.035], [4.455, 5.193, 5.774], [5.246, 6.572, 5.412], [1.819, 4.564, 6.139], [4.759, 1.798, 11.739], [4.248, 5.209, 7.432], [4.078, 0.067, 15.429], [1.372, 2.488, 9.651], [8.458, 0.17, 13.337], [9.51, 4.093, 11.251], [0.328, 7.123, 8.735], [5.928, 5.715, 12.27], [8.081, 9.61, 12.047], [1.986, 3.488, 10.773], [0.644, 3.569, 8.643], [4.739, 2.2, 7.489], [10.146, 8.079, 6.361], [4.772, 8.794, 6.75], [9.715, 5.673, 11.564], [6.522, 4.073, 7.823], [7.016, 1.912, 6.211], [3.622, 9.763, 8.928], [6.17, 6.789, 7.87], [5.776, 1.948, 10.497], [5.922, 2.996, 6.732], [5.887, 7.631, 6.497], [7.149, 1.178, 10.233], [8.675, 8.676, 6.845], [0.624, 0.178, 12.809], [8.685, 10.321, 6.893], [0.444, 1.338, 10.366], [0.257, 4.085, 6.036], [2.465, 3.141, 6.66], [9.131, 6.015, 13.014], [2.119, 8.528, 7.179], [7.323, 1.287, 8.66], [10.026, 3.853, 7.489], [3.101, 0.407, 6.592], [5.366, 3.873, 5.472], [4.852, 4.898, 11.4], [0.922, 7.451, 7.241], [8.795, 2.944, 12.089], [7.489, 3.357, 12.937], [9.201, 5.213, 7.89], [2.017, 4.814, 11.735], [5.358, 5.054, 9.879], [3.167, 1.871, 7.34], [7.318, 8.254, 6.007], [9.604, 2.433, 24.399], [8.249, 9.436, 25.86], [2.998, 5.932, 25.869], [8.248, 5.932, 25.861], [9.616, 5.931, 24.392], [6.947, 4.18, 25.498], [9.616, 9.434, 24.39], [9.312, 5.968, 22.223], [4.403, 6.476, 14.313], [6.744, 9.574, 21.915], [1.702, 7.682, 25.499], [6.953, 7.683, 25.49], [5.756, 6.118, 18.305], [8.19, 0.696, 23.909], [5.799, 2.435, 25.927], [4.631, 0.782, 18.124], [7.976, 7.739, 21.797], [2.94, 4.175, 23.918], [7.996, 2.997, 17.859], [1.694, 0.684, 25.506], [8.688, 9.212, 18.008], [3.993, 7.635, 20.262], [6.795, 5.996, 21.955], [0.931, 0.489, 20.891], [5.286, 9.363, 20.486], [0.546, 2.433, 25.929], [5.469, 4.18, 24.114], [7.051, 2.408, 19.476], [3.019, 4.194, 21.806], [4.364, 5.933, 24.397], [0.22, 4.18, 24.116], [5.808, 5.938, 25.919], [9.49, 2.328, 22.306], [4.038, 2.388, 22.264], [2.952, 7.685, 23.915], [5.468, 0.687, 24.114], [4.352, 2.434, 24.406], [3.866, 4.626, 20.062], [2.764, 0.854, 21.689], [4.165, 5.983, 22.27], [5.809, 9.431, 25.92], [3.838, 9.452, 22.2], [5.479, 7.684, 24.103], [2.945, 1.898, 18.088], [6.947, 0.686, 25.498], [6.965, 2.385, 21.647], [4.363, 9.434, 24.398], [2.784, 8.645, 18.646], [2.99, 2.436, 25.887], [2.716, 7.474, 21.805], [8.191, 4.174, 23.91], [7.914, 4.268, 21.834], [0.557, 5.936, 25.923], [0.887, 4.21, 19.115], [2.998, 9.436, 25.871], [6.652, 4.324, 20.099], [0.22, 0.687, 24.115], [2.939, 0.696, 23.92], [5.455, 5.944, 20.33], [3.233, 10.093, 16.808], [1.695, 4.18, 25.505], [8.24, 2.435, 25.878], [9.289, 5.911, 18.059], [0.231, 7.683, 24.106], [5.692, 3.574, 14.966], [8.204, 7.685, 23.905], [8.039, 0.702, 21.911], [0.036, 2.448, 20.287], [9.304, 9.444, 22.204], [0.556, 9.43, 25.922], [2.748, 7.043, 17.633], [4.061, 4.82, 16.521], [6.81, 1.81, 14.468], [10.201, 0.795, 15.291], [10.479, 5.918, 20.196], [6.35, 4.318, 17.008], [6.139, 0.545, 19.592], [1.099, 9.675, 18.11], [0.821, 5.871, 11.462], [9.128, 7.674, 20.13], [8.792, 1.095, 20.068], [3.572, 0.092, 19.964], [1.518, 3.41, 16.314], [5.388, 1.17, 13.076], [9.196, 3.989, 20.334], [0.074, 1.835, 18.314], [1.459, 8.09, 20.285], [9.87, 3.931, 17.232], [4.442, 9.185, 14.689], [1.653, 5.755, 21.703], [7.802, 7.413, 18.059], [4.078, 8.801, 11.33], [10.138, 9.672, 19.626], [7.379, 5.416, 14.099], [4.566, 7.087, 16.402], [2.845, 4.082, 18.17], [5.418, 2.676, 18.268], [5.432, 0.745, 16.119], [5.033, 7.86, 12.916], [1.367, 1.118, 16.744], [3.403, 5.653, 11.462], [4.881, 9.094, 18.359], [3.416, 3.736, 14.748], [6.586, 7.764, 20.177], [1.747, 2.746, 21.32]]}, "structure_after_r2SCAN": {"cell_angstrom": [10.5, 10.5, 31.0], "elements": "O Si O O O O Si O O O Si O O O Si O O Si O Si O Si O O O Si O Si Si O Si Si O O O O Si O O O O O Si O O O O O Si Si Si Si O O O O O O O O Si O O Si Si Si O O Si O Si O Hf O O O Hf Hf Hf O O O Hf Hf O O O Hf Hf O O Hf O O O O Hf O O Hf Hf Hf O O O O O O Hf O Hf O O O O O Hf O Hf Hf O Hf O Hf O O O O O O Hf O Hf O O O O O Hf Hf O O O O Gd O Gd Gd O O O O O O O O O O O Gd O O Ce O Ce Ce Gd Gd O O Ce Ce O O Ce O O", "tags": "101011110110010110111010100010111101110000100001001010100100000101101100222222211122122112121111122112221122211121212121212121212211221212111211111111111111111111111111111111111", "positions_angstrom": [[3.063, 1.54, 14.899], [9.276, 6.598, 8.788], [1.642, 9.632, 10.688], [2.996, 5.014, 5.072], [8.315, 1.926, 11.018], [7.259, 8.333, 12.706], [9.838, 0.869, 13.745], [9.517, 9.55, 11.233], [1.563, 6.036, 6.802], [8.879, 6.382, 10.33], [0.378, 10.475, 11.21], [9.256, 2.443, 7.356], [2.486, 1.594, 8.796], [6.566, 6.831, 15.761], [8.118, 1.306, 7.245], [7.064, 10.212, 10.923], [8.132, 4.413, 15.463], [5.619, 5.34, 8.342], [3.522, 0.901, 11.243], [3.226, 9.96, 10.484], [9.442, 2.414, 13.382], [3.418, 9.474, 7.326], [1.973, 4.444, 13.206], [8.483, 7.932, 8.27], [4.459, 3.477, 11.992], [4.455, 5.193, 5.774], [5.246, 6.572, 5.412], [1.819, 4.564, 6.139], [4.751, 1.86, 11.75], [4.248, 5.209, 7.432], [4.033, 0.33, 15.428], [1.361, 2.486, 9.634], [8.417, 0.09, 13.354], [9.584, 4.112, 11.323], [0.328, 7.123, 8.735], [5.752, 5.859, 12.37], [8.066, 9.574, 12.057], [1.978, 3.473, 10.758], [0.644, 3.569, 8.643], [4.739, 2.2, 7.489], [10.146, 8.079, 6.361], [4.772, 8.794, 6.75], [9.763, 5.717, 11.52], [6.522, 4.073, 7.823], [7.016, 1.912, 6.211], [3.622, 9.763, 8.928], [6.17, 6.789, 7.87], [5.729, 1.931, 10.47], [5.922, 2.996, 6.732], [5.887, 7.631, 6.497], [7.119, 1.183, 10.235], [8.675, 8.676, 6.845], [0.547, 0.374, 12.792], [8.685, 10.321, 6.893], [0.383, 1.357, 10.311], [0.257, 4.085, 6.036], [2.465, 3.141, 6.66], [9.246, 6.162, 12.969], [2.119, 8.528, 7.179], [7.323, 1.287, 8.66], [10.026, 3.853, 7.489], [3.101, 0.407, 6.592], [5.366, 3.873, 5.472], [4.828, 4.969, 11.389], [0.922, 7.451, 7.241], [8.666, 3.063, 12.089], [7.353, 3.671, 12.801], [9.201, 5.213, 7.89], [2.003, 4.848, 11.635], [5.446, 5.094, 9.905], [3.167, 1.871, 7.34], [7.318, 8.254, 6.007], [9.389, 2.877, 24.371], [8.034, 9.881, 25.832], [2.784, 6.377, 25.842], [8.034, 6.376, 25.833], [9.402, 6.376, 24.364], [6.732, 4.624, 25.471], [9.402, 9.878, 24.363], [9.121, 6.414, 22.199], [3.942, 6.721, 14.24], [6.586, 10.005, 21.916], [1.487, 8.126, 25.472], [6.739, 8.127, 25.463], [5.644, 6.572, 18.262], [7.976, 1.141, 23.881], [5.584, 2.879, 25.9], [4.546, 1.14, 18.105], [7.816, 8.171, 21.766], [2.726, 4.619, 23.89], [7.879, 3.347, 17.873], [1.479, 1.129, 25.479], [8.547, 9.655, 17.998], [3.846, 8.055, 20.269], [6.62, 6.426, 21.923], [0.758, 0.94, 20.926], [5.129, 9.793, 20.51], [0.332, 2.877, 25.901], [5.255, 4.624, 24.087], [6.895, 2.817, 19.478], [2.861, 4.634, 21.784], [4.15, 6.377, 24.369], [0.006, 4.624, 24.088], [5.594, 6.382, 25.891], [9.322, 2.754, 22.292], [3.832, 2.834, 22.267], [2.738, 8.129, 23.887], [5.254, 1.131, 24.087], [4.137, 2.878, 24.378], [3.747, 5.074, 20.063], [2.597, 1.29, 21.654], [3.984, 6.414, 22.26], [5.595, 9.876, 25.893], [3.661, 9.884, 22.192], [5.264, 8.129, 24.075], [2.859, 2.203, 17.985], [6.732, 1.13, 25.47], [6.82, 2.821, 21.619], [4.149, 9.879, 24.371], [2.673, 9.03, 18.655], [2.775, 2.88, 25.86], [2.557, 7.903, 21.792], [7.976, 4.618, 23.882], [7.742, 4.708, 21.808], [0.342, 6.38, 25.895], [0.681, 4.657, 18.969], [2.783, 9.88, 25.843], [6.512, 4.758, 20.056], [0.006, 1.131, 24.088], [2.724, 1.141, 23.892], [5.314, 6.378, 20.301], [3.166, 10.37, 16.801], [1.481, 4.624, 25.478], [8.026, 2.879, 25.85], [8.92, 6.257, 17.942], [0.016, 8.128, 24.078], [5.528, 3.818, 14.961], [7.989, 8.129, 23.878], [7.875, 1.127, 21.899], [-0.131, 2.846, 20.251], [9.118, 9.873, 22.178], [0.342, 9.874, 25.894], [2.573, 7.439, 17.648], [3.931, 5.152, 16.511], [6.84, 2.167, 14.503], [10.119, 0.839, 15.31], [10.326, 6.333, 20.164], [6.265, 4.716, 16.963], [6.001, 0.954, 19.624], [1.008, 10.059, 18.114], [0.845, 5.93, 11.308], [8.946, 8.102, 20.071], [8.639, 1.506, 20.062], [3.433, 0.529, 19.962], [1.442, 3.669, 16.228], [5.447, 1.322, 13.1], [9.058, 4.403, 20.345], [-0.022, 2.193, 18.318], [1.314, 8.539, 20.291], [9.753, 4.262, 17.174], [4.397, 9.42, 14.722], [1.499, 6.178, 21.664], [7.582, 7.869, 18.018], [4.061, 8.844, 11.301], [9.993, 10.089, 19.606], [7.417, 5.735, 13.977], [4.34, 7.412, 16.314], [2.734, 4.38, 18.2], [5.287, 3.047, 18.258], [5.366, 1.031, 16.132], [4.93, 8.006, 12.958], [1.272, 1.378, 16.7], [3.369, 5.681, 11.315], [4.774, 9.5, 18.417], [3.292, 3.968, 14.764], [6.425, 8.2, 20.179], [1.681, 3.197, 21.068]]}, "run_times": ["melt and quench of 2 cells with the learned potential PET-MAD, 64 runs (177 atoms): 2,506 to 5,642 s each on 4 vCPUs (AMD EPYC, Intel Xeon).", "r²SCAN relaxation in VASP, 128 runs (177 atoms): 2,319 to 20,330 s each on 16 vCPUs (AMD EPYC, Intel Xeon).", "HSE06 single point in VASP, 4 runs (177 atoms): 1,984 to 5,320 s each on 16 vCPUs (AMD EPYC)."]}